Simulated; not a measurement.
{"formula": "Ba3P2", "space_group": "P-3m1", "property": "refractive index and optical absorption", "method": {"name": "r²SCAN+rVV10 by independent particles, moved to HSE06's gap, without excitons, local fields, phonons or spin–orbit coupling", "program": "dft", "known_error": "In our tests on 54 crystals with direct gaps over 1.2 eV, it missed the refractive index measured below the gap by 3% on average, while Abbe numbers were about a quarter too high, and absorption near the edge was often only half the measured."}, "caution": "The crystal's structure or ground state is in some doubt; see the notes after the results.", "structure": {"cell": {"a": 5.444, "c": 6.86}, "sites": [["Ba", "1a", 0, 0, 0], ["Ba", "2d", "1/3", "2/3", 0.3026], ["P", "2d", "1/3", "2/3", 0.7843]], "relaxed_in": "r²SCAN+rVV10", "starting_structure": "a calculated one from the Alexandria database"}, "values": {"refractive_index_at_long_wavelengths": 2.83, "electronic_permittivity": 8.0, "refractive_index_at_589_nm": 3.15, "refractive_index_at_589_nm_by_polarisation": {"across c": 3.26, "along c": 2.9}, "birefringence_at_long_wavelengths": 0.143, "birefringence_at_589_nm": 0.369, "abbe_number": null, "onset_of_direct_absorption_at_1_per_μm_eV": 1.09, "onset_above_band_gap_eV": 0.27, "onset_of_direct_absorption_at_10_per_μm_eV": 1.89, "direct_absorption_at_589_nm_per_μm": 14, "efficiency_of_an_ideal_solar_cell_0.5_μm_thick_by_direct_absorption_percent": 21.0}, "ground_state": {"method": "r²SCAN+rVV10", "program": "dft", "energy_above_hull_meV_per_atom": 26, "magnetic_order": "none"}, "notes_on_the_results": {"notes": ["Every transition is moved up by 0.40 eV, which makes the least direct gap 1.00 eV, as in HSE06. The band gap in HSE06 is 0.82 eV, and without phonons nothing is absorbed between the two.", "The transition across r²SCAN+rVV10's least direct gap, at K, is weak: its Kane energy 2|p|²/m is 0.23 eV, as a mean over polarisations (0.00 across c and 0.70 along c). The first transition at that point whose mean Kane energy is 1 eV or more lies 1.11 eV higher.", "Some polarisation reaches 1 per μm at 1.01 eV, and at 1.41 eV all of them do, a spread of 0.40 eV. By axis, it is first reached at 1.41 eV across c and 1.01 eV along c.", "Up to 8 eV, the mean ε₂, smoothed by 0.1 eV, has peaks of 9.0 at 3.3 eV and 10 at 5.2 eV.", "Light of 589 nm lies above the direct gap, so the index there is the real part of a complex one, which we haven't tested and which can change fast with the wavelength. The mean index doesn't rise from 656 nm to 486, where it is 3.26 and 3.16, so it has no Abbe number.", "Sunlight (AM1.5G) offers 53.1 mA/cm² above the band gap of 0.82 eV, of which a film 500 nm thick on a mirror, with no reflection at its front, absorbs 42.8 by direct transitions. With only the radiative loss of a perfect absorber with that gap, a film's efficiency would be 21.0%.", "The onsets share the error of HSE06's gap. In our tests on 27 semiconductors to which it gave under 1 eV, HSE06 missed the measured gap by 0.2 eV on average.", "The remaining notes are on the crystal's structure and ground state.", "The crystal lies 26 meV per atom above another structure of this formula, one from the Materials Project in space group I-42d.", "In r²SCAN+rVV10, a gap as narrow as this crystal's is often half the real one, or less."]}, "run_times": {"this_property": ["HSE06 single point with band energies (5 atoms, 100 k-points, bands at 2 k-points): 14 s on 16 vCPUs (AMD EPYC).", "r²SCAN+rVV10 single point with independent-particle optics (5 atoms, 240 k-points, 66 bands, k·p interpolation between the k-points): 25 s on 4 vCPUs (AMD EPYC).", "r²SCAN+rVV10 single point with independent-particle optics (5 atoms, 240 k-points, 1 k-point for the optics, 25 empty bands): 14 s on 4 vCPUs (AMD EPYC).", "Together these used 6.3 vCPU-minutes."]}}